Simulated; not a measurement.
{"what": "The passage of one Zn atom through monolayer 1H-WS₂ with O in place of one S of the upper face.", "series": ["Metals through monolayer 1H-WS₂ with O in place of one S of the upper face (the metal changes)", "Zn through openings in monolayer 1H-WS₂ (the opening changes)", "Zn through sheets with O in place of one chalcogen of the upper face (the sheet changes)"], "method": "Plane-wave PAW DFT in our DFT code, with a smooth cutoff about 540 eV, Gaussian smearing of 0.01 eV, a dipole correction and a search for lower electronic states at each minimum and top. Structures, and every value that names no other method, are from r²SCAN+rVV10 on Γ alone, at its own lattice constant. The values of HSE06+rVV10, rev-vdW-DF2, RPBE are single points at those structures, and not their own minima or saddles. HSE06's rVV10 has our DFT code's own fitted damping. RPBE has no dispersion. Each value under energies includes the change that r²SCAN+rVV10 gave on a Γ-centred 3×3 k-mesh. The periodic cell is neutral, with one guest, and the sheet free-standing, with no substrate, metal film or field. Energies are static, with no zero-point or thermal terms, and with collinear spin and no spin–orbit coupling.", "search": "The learned potential PET-MAD-S 1.6 proposed the structures: it dropped the atom on up to ten spots of each face (or of one, where they're alike) and put it at 16 random places in the sheet, all within 2.4 Å of the defect's middle, and relaxed 14 ways through, of which 3 had their minima relaxed in DFT. The minima and tops given here were then relaxed in r²SCAN+rVV10, with every atom free and the cell fixed, the tops by a climbing elastic band. The atom was also dropped into the widest channel in r²SCAN+rVV10 itself. The path is the lowest over all those hops, which may be joined through copies by symmetry. Hops that looked far lower than the highest weren't climbed. No path was tried on which the atom stays behind in place of one of the sheet's, so a lower route may exist.", "lab_check": "The barriers are unchecked, as we found no measured one for a metal's passage through a known opening. Against related measurements, mostly on supported sheets or bulk crystals, r²SCAN+rVV10 missed two of our marks. Taking a top under the free atom's energy plus 0.3 eV as passable, it gave 4 of 5 reported outcomes (3 of them inferred with DFT's help), but not the only one that was blocked, Au at bilayer silica. For K on graphene it gave a binding 46% (0.46 eV) stronger, and a height just over 7% lower, than those on graphite, against marks of 25% and 7%. It met our marks on 6 bond lengths in graphene's holes (1.2% off on average; 4 are EXAFS fits of N-doped carbon powders) and on adatoms' sites and magnetism (5 of 6 right, but not Co's site).", "known_errors": "The search can miss a lower path or minimum. A second one, with other random starts and twice the effort, moved 5 of 58 random cases' barriers by over 0.1 eV: one down by 0.4 eV (53%), and four up by 8 to 14%. Another learned potential led DFT to a barrier over 0.1 eV lower in 2 of 27 (by 4 to 5%), and to such a deeper minimum in 1 of 28 (by 7% of its binding). Cells about twice as large moved 10 barriers by 0.05 eV on average (1.5% of their mean, but 45% of the smallest), and their binding energies by up to 7%, though the cases that depend most on the k-mesh weren't among them. In 4 cases VASP, on the same structures, differed by up to 0.02 eV in the barrier (at most 8%) and up to 0.13 eV in the binding energy (29% of that one).", "definitions": "A minimum counts if the guest has pulled none of the sheet's atoms from its place and lies within 3.2 Å of the defect's axis, or else only where no other was found. A landing is the lowest such one that an atom dropped from that side relaxed into, which can lie within the sheet, or at which the proposed paths stopped at over 2.1 Å from the middle on that side, if the way from there has the same top. A barrier is the path's top over that landing, so it leaves out the energy to get away again afterwards. The binding energy is the free atom's and the empty sheet's, less that of the deepest minimum that counts, which needn't lie on the path. A height is over the sheet's middle plane, as that lies about the atom. The solid metal is hcp Zn.", "empty_sheet": {"cell": "W27S53O1", "unstrained_lattice_constant_A": 3.17, "faces_are_alike": false, "widest_straight_channel_radius_to_the_nuclei_A": 1.78, "cell_moment_muB": {"r²SCAN+rVV10": 0.0, "HSE06+rVV10": 0.0, "rev-vdW-DF2": 0.0, "RPBE": 0.0}, "highest_filled_and_lowest_empty_level_from_the_upper_vacuum_eV": {"r²SCAN+rVV10": [-5.95, -4.04], "HSE06+rVV10": [-6.23, -3.89]}, "about": "This is the lowest form that was found from starts near the plain cut. One whose atoms have hopped to other sites could be lower.", "largest_move_as_the_opening_relaxed_A": 0.17}, "free_atom_moment_muB": {"r²SCAN+rVV10": 0.0, "HSE06+rVV10": 0.0, "rev-vdW-DF2": 0.0, "RPBE": 0.0}, "energies": {"barrier_from_above_eV": {"r²SCAN+rVV10": 6.18, "HSE06+rVV10": 6.17, "rev-vdW-DF2": 6.66, "RPBE": 6.98}, "barrier_from_below_eV": {"r²SCAN+rVV10": 6.03, "HSE06+rVV10": 6.06, "rev-vdW-DF2": 6.57, "RPBE": 7.09}, "binding_energy_eV": {"r²SCAN+rVV10": 0.31, "HSE06+rVV10": 0.3, "rev-vdW-DF2": 0.23, "RPBE": -0.23}, "top_over_the_free_atom_eV": {"r²SCAN+rVV10": 5.87, "HSE06+rVV10": 5.87, "rev-vdW-DF2": 6.43, "RPBE": 7.21}, "deepest_minimum_over_the_solid_metal_eV": {"r²SCAN+rVV10": 1.37}, "top_over_the_solid_metal_eV": {"r²SCAN+rVV10": 7.55}, "deepest_minimum_over_an_adatom_on_the_perfect_sheet_eV": {"r²SCAN+rVV10": -0.15, "HSE06+rVV10": -0.11, "rev-vdW-DF2": -0.09, "RPBE": 0.1}, "top_over_an_adatom_on_the_perfect_sheet_eV": {"r²SCAN+rVV10": 6.04, "HSE06+rVV10": 6.06, "rev-vdW-DF2": 6.58, "RPBE": 7.08}}, "agreement": {"barrier_from_above": "The 4 functionals span 0.81 eV (13% of r²SCAN+rVV10's value), and agree on the sign.", "binding_energy": "The 4 functionals span 0.54 eV (174% of r²SCAN+rVV10's value), and differ in sign.", "top_over_the_free_atom": "The 4 functionals span 1.34 eV (23% of r²SCAN+rVV10's value), and agree on the sign."}, "rates": {"about": "log₁₀ of the passages a second of an atom at the upper landing, by Arrhenius's law with an assumed, and not calculated, attempt frequency of 10¹³ per second. It leaves out getting away on the far side, and the atom's leaving by easier ways.", "at_100_C": {"r²SCAN+rVV10": -70.5, "HSE06+rVV10": -70.3, "rev-vdW-DF2": -77.0, "RPBE": -81.3, "spread_in_decades": 10.9}, "at_400_C": {"r²SCAN+rVV10": -33.3, "HSE06+rVV10": -33.2, "rev-vdW-DF2": -36.9, "RPBE": -39.3, "spread_in_decades": 6.1}}, "landing_from_above": {"height_A": 3.58, "nearest_neighbours_A": {"O": [2.49]}, "guest_hirshfeld_moment_muB": 0.0, "guest_bader_charge_e": 0.15, "largest_move_of_a_sheet_atom_A": 0.01, "cell_moment_muB": {"r²SCAN+rVV10": 0.0, "HSE06+rVV10": 0.0, "rev-vdW-DF2": 0.0, "RPBE": 0.0}, "highest_filled_and_lowest_empty_level_from_the_upper_vacuum_eV": {"r²SCAN+rVV10": [-5.65, -4.1], "HSE06+rVV10": [-5.79, -3.94]}}, "landing_from_below": {"height_A": -4.46, "nearest_neighbours_A": {"S": [3.38, 3.38, 3.48]}, "guest_hirshfeld_moment_muB": 0.0, "guest_bader_charge_e": 0.06, "largest_move_of_a_sheet_atom_A": 0.01, "cell_moment_muB": {"r²SCAN+rVV10": 0.0, "HSE06+rVV10": 0.0, "rev-vdW-DF2": 0.0, "RPBE": 0.0}, "highest_filled_and_lowest_empty_level_from_the_upper_vacuum_eV": {"r²SCAN+rVV10": [-5.82, -4.04], "HSE06+rVV10": [-6.01, -3.9]}}, "top_of_the_path": {"height_A": 0.67, "nearest_neighbours_A": {"O": [1.84], "S": [2.24], "W": [2.46, 2.49, 2.77]}, "guest_hirshfeld_moment_muB": 0.0, "guest_bader_charge_e": 0.74, "sheet_bonds_opened": ["O–W from 2.06 to 4.03 Å", "S–W from 2.41 to 3.49 Å"], "sheet_bonds_made": ["S–W from 4.07 to 2.60 Å", "S–W from 4.02 to 2.56 Å"], "largest_move_of_a_sheet_atom_A": 1.45, "cell_moment_muB": {"r²SCAN+rVV10": 0.0, "HSE06+rVV10": 0.0, "rev-vdW-DF2": 0.0, "RPBE": 0.0}, "highest_filled_and_lowest_empty_level_from_the_upper_vacuum_eV": {"r²SCAN+rVV10": [-5.17, -4.78], "HSE06+rVV10": [-5.34, -4.67]}, "energy_of_bending_the_sheet_alone_eV": 7.22}, "path": {"about": "From above to below, in r²SCAN+rVV10, without the finer mesh. Energies count from the landing from above, and the images' include the smearing's entropy.", "steps": [{"minimum_eV": 0.0, "height_A": 3.58, "nearest_neighbours_A": {"O": [2.49]}}, {"hop": "climbed", "top_eV": 6.14, "images_height_A": [3.58, 2.01, 0.67, -0.45, -1.73, -2.44, -3.98, -4.58, -4.41], "images_eV": [0.0, 2.36, 6.14, 5.97, 6.03, 2.89, 0.2, 0.17, 0.15], "images_cell_moment_muB": [0, 0, 0, 0, 0, 0, 0, 0, 0], "its_dips_relaxed": [{"minimum_eV": 5.96, "height_A": -0.34, "nearest_neighbours_A": {"O": [2.03], "S": [2.21, 2.45], "W": [2.4, 2.5, 2.81, 2.88]}}]}, {"minimum_eV": 0.15, "height_A": -4.41, "nearest_neighbours_A": {"S": [3.38, 3.38, 3.41]}}, {"hop": "not climbed, as it looked far lower than the highest"}, {"minimum_eV": 0.15, "height_A": -4.46, "nearest_neighbours_A": {"S": [3.38, 3.38, 3.48]}}], "crosses_this_far_from_the_axis_A": 1.2, "higher_paths_tops_eV": [6.21, 6.31]}, "structures": {"about": "Cartesian positions in Å, from r²SCAN+rVV10, of the guest and of 24 of the sheet's atoms about its way.", "cell": [[14.265, 8.236, 0.0], [-14.265, 8.236, 0.0], [0.0, 0.0, 17.0]], "empty": ["W 3.15 -1.82 -0.02", "W 1.52 0.88 -0.08", "S 3.10 0.01 1.53", "S 3.17 0.01 -1.59", "W -1.52 0.88 -0.08", "O 0.00 0.00 1.01", "S 0.00 0.00 -1.73", "W -3.16 3.64 0.00", "S -1.55 2.68 1.53", "S -1.60 2.74 -1.59", "W 0.00 3.64 -0.02", "S 1.55 2.68 1.53", "S 1.60 2.74 -1.59", "S 0.00 5.46 1.56", "W 3.16 3.64 0.00", "W -3.15 -1.82 -0.02", "S -1.54 -2.68 1.53", "S -1.57 -2.75 -1.59", "W 0.00 -1.76 -0.08", "S 1.54 -2.68 1.53", "S 1.57 -2.75 -1.59", "W -4.74 0.92 0.00", "S -3.10 0.01 1.53", "S -3.17 0.01 -1.59"], "landing_from_above": ["Zn 0.00 0.00 3.50", "W 3.15 -1.82 -0.02", "W 1.53 0.88 -0.08", "S 3.09 0.01 1.54", "S 3.17 0.01 -1.59", "W -1.53 0.88 -0.08", "O 0.00 0.00 1.01", "S 0.00 0.00 -1.73", "W -3.16 3.64 0.00", "S -1.55 2.68 1.54", "S -1.60 2.74 -1.59", "W 0.00 3.64 -0.02", "S 1.55 2.68 1.54", "S 1.60 2.74 -1.59", "S 0.00 5.46 1.56", "W 3.16 3.64 0.00", "W -3.15 -1.82 -0.02", "S -1.54 -2.68 1.54", "S -1.58 -2.75 -1.59", "W 0.00 -1.76 -0.08", "S 1.54 -2.68 1.54", "S 1.58 -2.75 -1.59", "W -4.74 0.92 0.00", "S -3.09 0.01 1.54", "S -3.17 0.01 -1.59"], "landing_from_below": ["Zn -1.81 1.05 -4.51", "W 3.15 -1.82 -0.02", "W 1.52 0.88 -0.08", "S 3.09 0.01 1.53", "S 3.17 0.01 -1.59", "W -1.52 0.88 -0.08", "O 0.00 0.00 1.00", "S 0.00 0.00 -1.73", "W -3.16 3.64 0.00", "S -1.55 2.68 1.53", "S -1.60 2.74 -1.59", "W 0.00 3.64 -0.02", "S 1.55 2.68 1.53", "S 1.60 2.74 -1.59", "S 0.00 5.46 1.56", "W 3.16 3.65 0.00", "W -3.15 -1.82 -0.02", "S -1.54 -2.68 1.53", "S -1.57 -2.75 -1.59", "W 0.00 -1.76 -0.08", "S 1.54 -2.68 1.53", "S 1.57 -2.75 -1.59", "W -4.74 0.92 0.00", "S -3.09 0.01 1.53", "S -3.17 0.01 -1.59"], "top_of_the_path": ["Zn -0.55 1.14 0.72", "W 3.26 -1.85 -0.02", "W 1.81 0.81 0.02", "S 3.33 -0.08 1.60", "S 3.29 -0.04 -1.61", "W -2.84 1.50 -0.11", "O 0.49 -0.24 1.33", "S 0.05 0.07 -1.45", "W -3.08 4.00 -0.04", "S -1.62 2.90 1.61", "S -1.53 2.91 -1.58", "W 0.09 3.75 0.04", "S 1.65 2.69 1.60", "S 1.64 2.70 -1.50", "S 0.02 5.56 1.61", "W 3.19 3.63 0.04", "W -3.23 -1.87 -0.01", "S -1.54 -2.64 1.58", "S -1.51 -2.67 -1.51", "W 0.11 -1.81 0.06", "S 1.69 -2.76 1.58", "S 1.61 -2.72 -1.55", "W -5.14 0.62 -0.07", "S -3.41 -0.09 1.56", "S -3.42 -0.16 -1.68"]}, "run_times": ["relaxation with r²SCAN+rVV10 in our DFT code (3 atoms): 5 s on 8 vCPUs (AMD EPYC).", "starting structures, relaxed by the learned potential PET-MAD-S 1.6 (81 atoms): 51 s on 4 vCPUs (AMD EPYC).", "r²SCAN+rVV10 relaxations in our DFT code, with searches for lower electronic states, 14 runs (81 to 82 atoms): 87 to 367 s each on 16 vCPUs (AMD EPYC, Intel Xeon).", "a search for resting places and paths, by the learned potential PET-MAD-S 1.6 (82 atoms): 1,783 s on 8 vCPUs (AMD EPYC).", "r²SCAN+rVV10 climbing elastic band in our DFT code, with a search for lower electronic states at its top, 3 runs (82 atoms): 1,078 to 1,225 s each on 16 vCPUs (AMD EPYC).", "single points in our DFT code, with searches for lower electronic states, by r²SCAN+rVV10, rev-vdW-DF2, RPBE, 5 runs (1 to 82 atoms): 28 to 1,057 s each on 16 vCPUs (AMD EPYC, Intel Xeon).", "HSE06+rVV10 single point in our DFT code, started from r²SCAN+rVV10's, with searches for lower electronic states, 3 runs (82 atoms): 43 to 85 s each on one H100.", "single points in our DFT code, with searches for lower electronic states, by r²SCAN+rVV10 (81 atoms): 192 s on 16 vCPUs (AMD EPYC).", "HSE06+rVV10 single point in our DFT code, started from r²SCAN+rVV10's, with searches for lower electronic states, 2 runs (1 to 81 atoms): 15 to 33 s each on one H200.", "r²SCAN+rVV10 relaxation of the solid metal in our DFT code (2 atoms): 17 s on 8 vCPUs (AMD EPYC)."]}